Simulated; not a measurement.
{"formula": "K2S3O6", "space_group": "Pnma", "property": "lattice thermal conductivity", "of": {"temperature_K": 300}, "method": {"name": "the phonons' Boltzmann equation with three-phonon, four-phonon and isotope scattering, and wave-like tunnelling between branches, on forces from r²SCAN", "program": "The DFT code, phono3py 4.13 and FourPhonon 1.3, with our own scripts for the force constants", "known_error": "In our tests near 300 K, some in PBEsol, crystals that were too anharmonic for this method or had imaginary modes came out at 0.3 to 4 times the measured value."}, "notes": ["An element's sites are numbered in the order in which the structure lists them.", "Wavevectors q are in the reciprocal axes of the conventional cell.", "The remaining notes are on the crystal's structure and ground state.", "The gap in r²SCAN is typically 20 to 30% too narrow, by our tests."], "caution": "Some of these results are doubtful; see the notes after them.", "values": {"conductivity_W_per_m_K": null}, "structure": {"cell": {"a": 9.819, "b": 5.726, "c": 13.688}, "sites": [["K", "4c", 0.1322, 0.25, 0.0906], ["K", "4c", 0.1766, 0.25, 0.7607], ["S", "4c", 0.0313, 0.25, 0.3216], ["S", "4c", 0.0929, 0.25, 0.4699], ["S", "4c", 0.3053, 0.25, 0.4697], ["O", "4c", 0.3255, 0.25, 0.5757], ["O", "4c", 0.3838, 0.25, 0.1651], ["O", "8d", 0.0828, 0.0375, 0.2761], ["O", "8d", 0.1445, 0.5381, 0.9227]], "relaxed_in": "r²SCAN", "starting_structure": "a measured one from the Crystallography Open Database"}, "ground_state": {"method": "r²SCAN", "program": "dft", "energy_above_hull_meV_per_atom": 41, "magnetic_order": "none"}, "notes_on_the_results": {"notes": ["The conductivity isn't settled, since the calculation gives its phonons a mean width of 33.8% of their frequencies, counting none as over 100%, which is too wide for the method, whose limit is 8%. That width may be the method's error, since the crystal has stiff bonds, with phonons up to 1271 cm⁻¹, and where such bonds swing, as in a molecular ion, this method can overstate four-phonon scattering. Without four-phonon scattering, whose calculated rates are unsure once they are so high, the mean width would be 8.0%. The fitted force constants give no imaginary phonon.", "The solution itself came to 0.81 W/(m K), as a mean over directions. That and the figures below may be far off, and count as no values. In our tests, crystals that were too anharmonic mostly came out at 0.4 to 0.9 times their measured conductivities, but CuI at 4 times. The force constants were fitted to the forces in 36 randomly displaced supercells, with Born charges found by perturbation theory with r²SCAN.", "By direction, the solution came to 0.78 W/(m K) along a, 1.00 along b and 0.65 along c.", "The heat capacity is 1.71 MJ/(m³ K). In displacements as large as classical thermal motion's, the cubic forces are 16% of the harmonic ones. The strongest bonds set that figure, which says little of a loosely held atom. Over all the modes, most of which carry little heat, the phonons' widths are on average 33.8% of their frequencies, and would be 8.0% without four-phonon scattering. Four-phonon collisions make 44% of the scattering of those that carry the heat.", "Half of the heat is carried by phonons below 38 cm⁻¹, and nine tenths below 597, in a spectrum that reaches 1271 and whose widest gap runs from 670 to 1014. Half is carried by free paths of over 1.6 nm, in modes that hold 0.67% of the heat capacity. Half is carried by phonons that are faster than 1.6 km/s, and half by those that live longer than 1.3 ps. These medians follow whichever modes still carry the heat, so more scattering can raise them.", "By frequency, in steps of 100 cm⁻¹ from zero, the shares of the heat are 65, 9, 1, 0, 0, 17 and 6%, with 1% above 700. By branch, counted from the lowest at each wavevector, the first 6 carry 8, 20, 2, 8, 13 and 1%, and the other 126 together 47%.", "These are the 8 modes with the largest shares of the heat on this mesh of 105 wavevectors, each with its number of equivalent wavevectors, its frequency, speed and lifetime, and their joint share: branch 5 at q = (1/5, 0, 1/3), ×4, 37 cm⁻¹, 3.0 km/s, 2.6 ps, 11.7%; branch 2 at q = (1/5, 0, 0), ×2, 12 cm⁻¹, 1.6 km/s, 12 ps, 7.6%; branch 4 at q = (1/5, 0, 0), ×2, 30 cm⁻¹, 3.9 km/s, 1.6 ps, 5.7%; branch 1 at q = (1/5, 1/7, 0), ×4, 21 cm⁻¹, 1.7 km/s, 2.1 ps, 3.0%; branch 2 at q = (1/5, 0, 1/3), ×4, 23 cm⁻¹, 2.2 km/s, 1.2 ps, 2.8%; branch 2 at q = (1/5, 1/7, 0), ×4, 22 cm⁻¹, 1.5 km/s, 1.9 ps, 2.2%; branch 2 at q = (0, 0, 1/3), ×2, 15 cm⁻¹, 1.8 km/s, 1.9 ps, 2.0%; branch 2 at q = (1/5, 1/7, 1/3), ×8, 27 cm⁻¹, 1.6 km/s, 0.77 ps, 1.9%. The modes nearest Γ also stand for the longer waves that the mesh misses, so their shares, and those of the lowest frequencies, depend on the mesh. The four-phonon rates are sampled at random, so the lifetime and share of a mode that is scattered mostly that way can be far off.", "It would be 16% higher without four-phonon scattering, the same with one isotope of each element, and the same by relaxation times. Tunnelling between modes gives 92% of it, or 0.74 W/(m K), which is left out of the shares of the heat above. In grains of 100 nm, whose walls scatter every phonon, it is 0.81 W/(m K), or 100% as much. That includes 0.74 W/(m K) of tunnelling, which was calculated again with the walls' scattering added to the modes' widths. Of the heat in those grains, tunnelling aside, half is carried below 41 cm⁻¹ and nine tenths below 597, and the lowest three branches carry 29%. With tunnelling, the conductivity within such a grain is 0.77 W/(m K) along a, 1.00 along b and 0.65 along c. Tunnelling isn't calculated again for the mean values without four-phonon scattering and with one isotope of each element, but is held at 0.74 W/(m K).", "By the fitted force constants, the lowest optical mode at Γ is 27 cm⁻¹, moving the atoms mostly along b, with 48% of its kinetic energy on O (27% on O2 and 14% on O3) and 44% on S (28% on S2 and 11% on S1); and the lowest mode of the waves that double the cell, at q = (0, 0, 1/2), is 20 cm⁻¹, moving the atoms mostly along b, with 40% of its kinetic energy on S (18% on S2 and 12% on S1), 39% on O (14% on O2 and 14% on O3) and 21% on K (11% on K1 and 10% on K2). Under 40 cm⁻¹ the fit can be off by tens of cm⁻¹, and can hide a weak instability. A mode can be low because its atoms are heavy, so these shares needn't show which atom is held most loosely.", "At 300 K its phonons are strongly damped. Heat then also shifts their frequencies, which is left out, and can change the value by a third or more. The widths and the four-phonon share may be too high, and the conductivity too low, since the crystal has stiff bonds, with phonons up to 1271 cm⁻¹, and where such bonds swing, as in a molecular ion, this method can overstate four-phonon scattering.", "In its harmonic spectrum, by frozen waves, a mode at Γ or on the zone's boundary is too soft, beside the calculation's noise, to be sure of its frequency or that it's real.", "The remaining notes are on the crystal's structure and ground state.", "The crystal's relaxation moved far from the starting structure."]}, "run_times": {"this_property": ["Drawing of randomly displaced supercells: 3 s on 4 vCPUs (AMD EPYC).", "r²SCAN single point, 40 runs: from 10 s (132 atoms, 2 k-points) to 58 s (220 atoms, 2 k-points) on 16 vCPUs, summing to 16 min.", "r²SCAN DFPT permittivity and Born charges with their ground state (44 atoms, 16 k-points, further k-points of its own for the field's response): 62 s on 4 vCPUs (AMD EPYC 9R45).", "phono3py and FourPhonon, phonon Boltzmann transport with three-phonon scattering and randomly sampled four-phonon processes, after a fit of force constants to given forces (44 atoms, 105 three-phonon q-points): 11 min on 16 vCPUs (AMD EPYC).", "Together these used 7.3 vCPU-hours."]}}